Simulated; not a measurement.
{"formula": "Sr3GaN3", "space_group": "P6_3/m", "property": "self-trapping of a carrier as a small polaron", "of": {"carrier": "electron"}, "method": {"name": "r²SCAN supercell at one k-point, searched from several distortions in PBEsol, with the carrier's self-interaction avoided by taking its energy from an orbital of the distorted, neutral cell and its forces from a run with a twentieth of it", "program": "VASP 6.6.1, with our DFT code for the permittivities", "known_error": "In 34 cases in oxides and halides, of which only three were free holes, it agreed with measurement on whether a carrier traps itself."}, "notes": ["A starting distortion around a single atom was calculated for Sr and Ga, and for no other element."], "structure": {"cell": {"a": 7.57, "c": 5.408}, "sites": [["Sr", "6h", 0.358, 0.0719, 0.25], ["Ga", "2c", "1/3", "2/3", 0.25], ["N", "6h", 0.0956, 0.693, 0.25]], "relaxed_in": "r²SCAN", "starting_structure": "a measured one from the Crystallography Open Database"}, "values": {"trapping_energy_eV": 0.0}, "ground_state": {"method": "r²SCAN", "program": "our DFT code", "energy_above_hull_meV_per_atom": 0, "magnetic_order": "none"}, "notes_on_the_results": {"notes": ["The supercell has 84 atoms, and its images lie 10.8 Å apart. In that cell, at one mean-value k-point, away from Γ, VASP relaxed three starting distortions with PBEsol, in which none bound the electron, and then the likeliest of them with r²SCAN. In r²SCAN, at that k-point, the undistorted cell's lowest empty orbital is 54% on N, 33% on Sr and 13% on Ga, counting only what lies within spheres about the atoms, which would miss much of it if it is s-like.", "No self-trapped electron was found. From the likeliest starting structure it spread too far to count as localised in both functionals, even when the forces that it exerts on the atoms were artificially increased. So the trapping energy is given as 0. A large polaron, wider than the cell, isn't ruled out.", "The remaining notes are on the crystal's structure and ground state.", "At its size, the gap in r²SCAN is typically 20 to 40% too narrow, by our tests, and can be under half the real one."]}, "run_times": {"this_property": ["Our DFT code, r²SCAN single point (14 atoms, 45 k-points): 5 s on 4 vCPUs (Intel Xeon 6975P-C).", "Our DFT code, r²SCAN DFPT Γ-point phonons, permittivity and Born charges with their ground state (14 atoms, 96 k-points, further k-points of its own for the field's response): 2.0 min on 4 vCPUs (AMD EPYC 9R45).", "pydefect, finite-size charge corrections: 2 s on 4 vCPUs (AMD EPYC)."]}}